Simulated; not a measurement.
{"formula": "AgCuS", "space_group": "Cmcm", "property": "point defect", "of": {"defect": "Ag vacancy"}, "method": {"name": "HSE06 supercell at one k-point, with the atoms held where r²SCAN left them after a search in PBEsol, and corrected for its size", "program": "VASP 6.6.1, with our DFT code for the band gap and the permittivities, and pydefect 0.10.1 for the correction"}, "notes": ["Charges from +1 to −1 were calculated, in a supercell of 48 atoms whose images lie 10.4 Å apart. There, at one mean-value k-point, away from Γ, VASP relaxed five defect structures with PBEsol, and then, with r²SCAN, the best at each charge that the defect held. A relaxation stops, often at its first step in the second functional, once it is predicted to gain under 4 meV more in the first or 8 meV in the second, and that gain is counted. One that runs out of steps may have up to 50 meV left. The size correction (after Kumagai and Oba) uses a static permittivity of 11.0 to 13.0 by axis, from our DFT code's perturbation theory with r²SCAN. That functional gives this crystal a direct gap of only 0.43 eV, so the permittivity is a rough one, from a coarse k-mesh that avoids the points of high symmetry.", "A shallow level's depth isn't the hybrid's own, since the model takes its mass and permittivity from the study in r²SCAN.", "The remaining notes are on the crystal's structure and ground state.", "r²SCAN puts Cu's and Ag's filled d levels too high, so such a compound's gap is typically 0.6 to 1.1 eV too narrow, and can close."], "caution": "Some of these results are doubtful; see the notes after them.", "structure": {"cell": {"a": 3.93, "b": 6.767, "c": 8.273}, "sites": [["Ag", "4a", 0, 0, 0], ["Cu", "4c", 0, 0.4708, 0.25], ["S", "4c", 0, 0.8072, 0.25]], "relaxed_in": "r²SCAN", "starting_structure": "a measured one from the Crystallography Open Database"}, "values": {"host_band_gap_eV": 1.02, "stable_charges": [0, -1], "transition_levels": [{"charges": "0/-1", "above_valence_band_eV": 0.04, "below_conduction_band_eV": 0.98, "kind": "shallow acceptor"}]}, "ground_state": {"method": "r²SCAN", "program": "our DFT code", "energy_above_hull_meV_per_atom": 17, "magnetic_order": "none"}, "notes_on_the_results": {"notes": ["VASP then ran HSE06 on two of the defect's structures and on the perfect cell, with the atoms held. Those are the states that were stable in r²SCAN or might become so, and the hybrid hasn't tested any other charge. The valence-band top is the perfect cell's highest level, moved by r²SCAN's step from its k-point to the true top, and the gap of 1.0 eV is HSE06's by our DFT code.", "As the Fermi level rises through the gap, the defect's charge goes from 0 to −1. (0/−1) is shallow: no deeper state of its hole was found, and a hydrogen-like model with a calculated band mass of 0.48 free-electron masses binds it by roughly 0.045 eV. No positive state was found to be stable in the gap.", "Counting from the valence-band top, the study from r²SCAN's energies, in the same gap, has (0/−1) shallow, about 0.045 eV from the valence-band top by a hydrogen-like model.", "At a charge of −1, its 2 nearest S (at first 2.45 Å away) move about 0.1 Å inwards, and its 4 nearest Cu (at first 2.86 Å away) move by under 0.05 Å on average.", "In HSE06 some of the charge is in a band at a charge of 0, so that state is left out.", "These further numbers aren't settled. A state at a charge of 0 isn't counted, since some of the charge is in a band. If it is counted, then by HSE06's own states, at 0 and −1, (0/−1) lies 0.13 eV inside the valence band. The energy of so spread a hole depends on the cell. At its one k-point, the perfect crystal's highest filled level lies 0.50 eV below the valence-band top, and the hole gains up to 0.15 eV by exchange with itself.", "Another form of this crystal is 1 meV per atom lower, so this one may be unstable to a distortion that this supercell can't hold.", "The remaining notes are on the crystal's structure and ground state.", "The crystal's relaxation began in space group Cmc2_1 with 6 atoms in the primitive cell, and ended within 0.03 Å of the higher symmetry of space group Cmcm."], "on_the_method": {"known_error": "This sort of defect wasn't checked systematically, but donors' levels deeper than 0.1 eV were 0.3 eV from measured ones on average, and anion vacancies' 0.5 eV."}}, "run_times": {"this_property": ["Our DFT code, r²SCAN single point, 2 runs (6 atoms): 13 s (108 k-points) and 27 s (384 k-points) on 4 vCPUs (Intel Xeon).", "Our DFT code, HSE06 single point with band energies (6 atoms, 144 k-points, bands at 4 k-points): 51 s on 16 vCPUs (Intel Xeon).", "Our DFT code, r²SCAN single point with band energies (6 atoms, 180 k-points, bands at 4 k-points): 16 s on 4 vCPUs (Intel Xeon).", "Our DFT code, r²SCAN DFPT permittivity and Born charges with their ground state (6 atoms, 108 k-points): 10 min on 4 vCPUs (Intel Xeon).", "Our DFT code, r²SCAN DFPT Γ-point phonons with their ground state (6 atoms, 108 k-points): 4.6 min on 16 vCPUs (Intel Xeon).", "pydefect, finite-size charge corrections, 5 runs: 2 to 3 s each on 4 vCPUs, summing to 12 s.", "Its runs, timed or not, include those on the perfect crystal, and the semilocal search for the defect's structures."]}}